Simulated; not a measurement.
{"formula": "Y2AuGe", "space_group": "P2_1/m", "property": "Mössbauer parameters", "of": {"nucleus": "197Au"}, "method": {"name": "r²SCAN", "program": "dft", "known_error": "Those of linear gold(I) were 11 to 38% too small, and those of square-planar gold(III) up to 1.9 mm/s off, most of all where the measured one is near zero."}, "notes": ["Spin–orbit coupling is left out, which can move the gradients at and beside Au. In our tests it moved some heavy elements' by next to nothing, and Bi's in Bi₂Se₃ by over half.", "Where the asymmetry is near 1, the signs and Vzz's axis say little.", "The line was fitted to shifts from −1.47 to +2.45 mm/s, so one outside that range may be further off."], "structure": {"cell": {"a": 5.841, "b": 4.294, "c": 8.077, "beta": 110.23}, "sites": [["Y", "2e", 0.2209, 0.25, 0.4279], ["Y", "2e", 0.2221, 0.25, 0.932], ["Au", "2e", 0.6717, 0.25, 0.7931], ["Ge", "2e", 0.669, 0.25, 0.2924]], "relaxed_in": "r²SCAN", "starting_structure": "a calculated one from the Alexandria database"}, "values": {"sites": {"Au": {"isomer_shift_mm_per_s": null, "quadrupole_splitting_mm_per_s": -1.75, "Vzz_1e21_V_per_m2": -14.8, "asymmetry": 0.85, "Vzz_axis": "towards a neighbouring Y"}}}, "ground_state": {"method": "r²SCAN", "program": "dft", "energy_above_hull_meV_per_atom": 29, "magnetic_order": "none"}, "notes_on_the_results": {"notes": ["The parameters are for atoms at rest. Velocities are for the γ ray of 77.3 keV. The splitting has the sign of eQVzz, for the ground level's tabulated quadrupole moment Q of +547 mb (Stone, IAEA, INDC(NDS)-0833, 2021).", "At Au the isomer shift comes out as +6.52 mm/s.", "By Löwdin's projections in the DFT code, Au's d orbitals hold 9.54 electrons, and dxy + dx²−y² − (dxz + dyz)/2 − dz² is +0.02, with z along the axis of Vzz. These counts move charge from anions to cations, so they compare only between sites with like neighbours, and to about 0.03 electron. A positive imbalance makes Vzz more positive, but uneven p orbitals, which aren't counted, often outweigh it.", "The isomer shift is against a source in Pt, from the density at the nucleus by a straight line that is fitted to the measured shifts of 12 sites. It misses those by nearly a fifth of their range, so the shift isn't given as a value.", "The remaining notes are on the crystal's structure and ground state.", "The crystal lies 29 meV per atom above another structure of this formula, one from OQMD in space group Amm2."]}, "run_times": {"this_property": ["r²SCAN single point with electric field gradients (8 atoms, 2,156 k-points): 42 s on 16 vCPUs (Intel Xeon).", "r²SCAN single point with electric field gradients on a coarser k-mesh as a check (8 atoms, 972 k-points): 70 s on 4 vCPUs (Intel Xeon).", "r²SCAN single point (8 atoms, 490 k-points): 15 s on 16 vCPUs (AMD EPYC).", "Together these used 20 vCPU-minutes."]}}